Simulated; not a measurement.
{"formula": "Ag2GeS3", "space_group": "Cmc2_1", "property": "the gap in a hybrid that is tuned to an exact condition in this crystal", "method": {"name": "an optimally tuned hybrid, starting from the crystal as relaxed in r²SCAN", "program": "Our DFT code; Quantum ESPRESSO 7.5 and the patched development version 8.0dev_s227 for the tuning; Wannier90 4.0.3", "run_in": "an optimally tuned hybrid with spin–orbit coupling", "in_general": "It is a PBE-based variant of Wing et al.'s hybrid (arXiv:2012.03278). Exact exchange has a share 1/ε∞ at long range. At short range it is tuned until removing an electron from a valence Wannier function costs its level's depth. Elements beyond Ni bring spin–orbit coupling. On 16 simple solids' measured cells, ours missed measured gaps by 0.13 eV on average, 0.4 at worst, allowing for omitted zero-point motion. Quantum ESPRESSO gives the energies, Wannier90 the function, pydefect the images' term and our DFT code the bands. Our own scripts find the share and the function's level and spread, and take spin–orbit coupling and off-mesh edges from a simpler hybrid.", "caveats": ["With r²SCAN's permittivity in place of a hybrid's, this version's gaps lay 0.1 eV under the published method's on average in 16 solids, and 0.3 eV under at most."]}, "notes": ["The crystal as relaxed in r²SCAN was calculated, with no atom moved, in a hybrid based on PBE whose share of exact exchange changes smoothly with the distance between electrons, from one value to another, and is half-way at 1.3 Å. That distance, set by a range parameter of 0.2 per bohr, is held fixed. Quantum ESPRESSO and Wannier90 tuned the share, and our DFT code gave the bands."], "values": {"band_gap_by_the_optimally_tuned_hybrid_in_eV": 1.91, "excess_of_the_least_direct_gap_over_the_band_gap_by_the_optimally_tuned_hybrid_in_eV": 0.15, "tuned_share_of_exact_exchange_at_short_range_in_%": 27.4, "spread_of_the_Wannier_function_that_it's_tuned_on_in_Å²": 2.11}, "structure": {"cell": {"a": 11.814, "b": 7.04, "c": 6.451}, "sites": [["Ag", "8b", 0.1549, 0.1475, 0], ["Ge", "4a", 0, 0.3407, 0.4713], ["S", "4a", 0, 0.3592, 0.8348], ["S", "8b", 0.1565, 0.1956, 0.3889]], "relaxed_in": "r²SCAN", "starting_structure": "a calculated one from the Materials Project"}, "notes_on_the_results": {"notes": ["At long range the share is 13.9%, the inverse of the electronic permittivity, which by perturbation theory in r²SCAN is 7.20, the mean of the principal values 6.83, 7.10 and 7.66.", "The share at short range was tuned on a Wannier function of the topmost isolated valence bands (18 per formula unit). Of the functions nearest to S, which make up 66% of the levels near the valence top, it had the highest mean level in a first trial. Its centre is at S, and its spread is 2.11 Å².", "In exact theory, taking an electron out of the highest filled level costs just that level's depth. A solid's bands are too spread out to show whether a hybrid obeys this, so it is asked of the function. In a cell of 48 atoms, with 0.27 eV added for the hole's periodic images, taking the electron out cost 0.03 eV more than the depth at a share of 26%, and 0.05 eV less than the depth at a share of 30%. A straight line through those gives the tuned share, 27.4%. An error of a tenth in the images' term would move that by 1.3 points.", "Band gap in the tuned hybrid, with spin–orbit coupling: 1.91 eV, indirect, from a point near k = (1, 0.19, 0) to Γ. The least direct gap is 2.06 eV, at Γ. Without the coupling the band gap is 1.93 eV. The change that the coupling makes was found on a coarser k-mesh. Here k is in the reciprocal axes of the conventional cell."]}, "run_times": {"this_calculation": ["Our DFT code, r²SCAN DFPT permittivity and Born charges with their ground state (12 atoms, 96 k-points, further k-points of its own for the field's response): 66 s on 16 vCPUs (AMD EPYC).", "pydefect, image-charge correction: 2 s on 4 vCPUs (AMD EPYC).", "Our DFT code, PBE-based global hybrid single point, 2 runs (12 atoms): 31 s (3×3×3 k-mesh) and 91 s (64 k-points) on 16 vCPUs (Intel Xeon).", "Our DFT code, PBE-based global hybrid single point with band energies, 2 runs (12 atoms): 64 s (3×3×3 k-mesh, bands at 5 k-points) and 1.8 min (64 k-points, bands at 1 k-point) on 16 vCPUs (Intel Xeon).", "Our DFT code, range-separated hybrid single point, 2 runs (12 atoms): 31 s (3×3×3 k-mesh) and 97 s (64 k-points) on 16 vCPUs (Intel Xeon).", "Our DFT code, r²SCAN+SOC single point with band energies (12 atoms, 48 k-points, with a search for the band edges over many further k-points): 20 s on 16 vCPUs (Intel Xeon).", "Our DFT code, PBE-based global hybrid+SOC single point with band energies (12 atoms, 3×3×3 k-mesh, bands at 2 k-points): 2.8 min on 32 vCPUs (AMD EPYC)."]}}